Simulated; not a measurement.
{"formula": "CuPdO2", "space_group": "Pmna", "property": "band gap and magnetic moments under pressure", "method": {"name": "r²SCAN, from cells of slightly less and more volume with the shape and atoms relaxed, at 0 K", "program": "our DFT code", "known_error": "In our tests of r²SCAN on nine mostly stiff crystals without moments, the gap's dE/d ln V was on average 1.0 eV from the measured one and its dE/dP 7 meV per GPa, though a soft crystal's error per GPa can be many times that, and those tests say nothing of a magnet's slopes."}, "notes": ["The remaining notes are on the crystal's structure and ground state.", "r²SCAN can choose the wrong magnetic order, or give one to a crystal that really has none."], "caution": "The crystal's structure or ground state is in some doubt; see the notes after the results.", "structure": {"cell": {"a": 5.247, "b": 4.184, "c": 4.214}, "sites": [["Cu", "2a", 0, 0, 0], ["Pd", "2c", 0.5, 0.5, 0], ["O", "4g", 0.25, 0.2333, 0.25]], "relaxed_in": "r²SCAN", "starting_structure": "a calculated one from the Materials Project"}, "values": {"gap_slope_with_pressure_meV_per_GPa": 6.8, "gap_slope_with_log_volume_eV": -1.12, "least_direct_gap_slope_with_log_volume_eV": -1.43, "log_moment_slope_with_log_volume": 0.12, "hydrostatic_bulk_modulus_GPa": 166}, "ground_state": {"method": "r²SCAN", "program": "our DFT code", "energy_above_hull_meV_per_atom": 0, "band_gap_eV": 0.94, "magnetic_order": "antiferromagnetic"}, "notes_on_the_results": {"notes": ["With 2% less and more volume (steps of 0.02 in ln V), and the shape and atoms relaxed, in the same magnetic order, the pressure changes by +3.45 and −3.18 GPa, which is a bulk modulus of 166 GPa. Each 1% of volume changes a by 0.08%, b by 0.48% and c by 0.44%.", "The r²SCAN gap changes by +19 meV when squeezed and by −26 meV when stretched, so dE/d ln V is −1.12 eV and dE/dP is 6.8 meV per GPa.", "The least direct gap changes by +28 meV when squeezed and by −30 meV when stretched, so its dE/d ln V is −1.43 eV and its dE/dP is 8.7 meV per GPa.", "The integral of the spin density's size, which is 0.20 μB per atom, changes by −0.26% when squeezed and by +0.21% when stretched, so d ln m/d ln V is 0.12.", "The remaining notes are on the crystal's structure and ground state.", "Only estimates put some other structures of this formula higher, so one may still be lower. They rest partly on a stored DFT result in VASP's r²SCAN, shifted by a fit to the scale of our DFT code's r²SCAN, and partly on a structure that a learned potential relaxed, and DFT didn't.", "Without a U, the gap in r²SCAN of a compound with moments on an open d shell can be several times too narrow."]}, "run_times": {"this_property": ["Our DFT code, r²SCAN relaxation in a fixed cell, 6 runs (16 atoms, 210 k-points, spin-polarised): from 17 s (1 step) to 30 s (3 steps) on 16 vCPUs (AMD EPYC), summing to 2.4 min.", "Our DFT code, r²SCAN single point with band energies, 3 runs (16 atoms, 210 k-points, bands at 60 k-points, spin-polarised): 20 to 23 s each on 16 vCPUs (AMD EPYC), summing to 65 s.", "Together these used 55 vCPU-minutes."]}}